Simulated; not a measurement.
{"formula": "ZnAlAsSe", "space_group": "R3m", "property": "point defect", "of": {"defect": "Si on Al's site"}, "method": {"name": "HSE06 supercell at one k-point, with the atoms held where r²SCAN left them after a search in PBEsol, and corrected for its size", "program": "VASP 6.6.1, with our DFT code for the band gap and the permittivities, and pydefect 0.10.1 for the correction", "known_error": "Twenty donors' levels were 0.13 eV from measured ones on average, but the eight deeper than 0.1 eV were 0.3 off and the worst 1.2."}, "notes": ["Only the nearest neighbours are listed, so longer bonds may be left out.", "The remaining notes are on the crystal's structure and ground state.", "The gap in r²SCAN is typically 20 to 30% too narrow, by our tests."], "caution": "Some of these results are doubtful; see the notes after them.", "structure": {"cell": {"a": 4.011, "c": 19.629}, "sites": [["Zn", "3a", 0, 0, 0], ["Al", "3a", 0, 0, 0.496], ["As", "3a", 0, 0, 0.1234], ["Se", "3a", 0, 0, 0.6205]], "relaxed_in": "r²SCAN", "starting_structure": "a calculated one, made by putting other elements into a structure from the Materials Project or the Crystallography Open Database and relaxing it with the learned potential PET-OMat"}, "values": {"host_band_gap_eV": 2.42, "stable_charges": [1, 0], "further_charges_may_be_stable": true, "transition_levels": [{"charges": "+1/0", "above_valence_band_eV": 2.4, "below_conduction_band_eV": 0.02, "kind": "shallow donor"}]}, "ground_state": {"method": "r²SCAN", "program": "our DFT code", "energy_above_hull_meV_per_atom": 1, "magnetic_order": "none"}, "notes_on_the_results": {"notes": ["Charges from +1 to −3 were calculated, in a supercell of 48 atoms whose images lie 10.6 Å apart. There, at one mean-value k-point, away from Γ, VASP relaxed 17 defect structures with PBEsol, and then, with r²SCAN, the best at each charge that the defect held. A relaxation stops, often at its first step in the second functional, once it is predicted to gain under 4 meV more in the first or 8 meV in the second, and that gain is counted. One that runs out of steps may have up to 50 meV left. The size correction (after Kumagai and Oba) uses a static permittivity of 10.0.", "VASP then ran HSE06 on four of the defect's structures and on the perfect cell, with the atoms held. Those are the states that were stable in r²SCAN or might become so, and the hybrid hasn't tested any other charge. The valence-band top is the perfect cell's highest level, moved by r²SCAN's step from its k-point to the true top, and the gap of 2.4 eV is HSE06's by our DFT code.", "As the Fermi level rises through the gap, the defect's charge goes from +1 to 0. (+1/0) is shallow: no deeper state of its electron was found, and a hydrogen-like model with a calculated band mass of 0.16 free-electron masses binds it by roughly 0.021 eV. No negative state was found to be stable in the gap (but no starting structure put a second electron into the first one's distortion).", "Counting from the valence-band top, the study from r²SCAN's energies, in the same gap, has (+1/0) at 2.25 eV. That study's energy at a charge of 0 isn't plain r²SCAN's, whose self-interaction tends to spread a carrier. The trapped electron's energy is taken from its orbital, as calculated in the same structure without that carrier. Not all of that study's levels are settled.", "At a charge of +1, it has 1 Se at 2.37 Å and 3 As at 2.38 Å, where Al had 3 As at 2.44 Å and 1 Se at 2.44 Å.", "A shallow level's depth isn't the hybrid's own, since the model takes its mass and permittivity from the study in r²SCAN. HSE06 often makes so wide a gap too narrow, by a few tenths of an eV or, in the widest, by over 2 eV, so levels may lie further from one edge or both than is given, and one just inside the true gap may be missed."]}, "run_times": {"this_property": ["Our DFT code, r²SCAN single point (4 atoms, 108 k-points): 3 s on 4 vCPUs (AMD EPYC 9R45).", "Our DFT code, HSE06 single point (4 atoms, 108 k-points): 9 s on 16 vCPUs (AMD EPYC).", "Our DFT code, r²SCAN single point with band energies (4 atoms, 196 k-points, bands at 4 k-points): 8 s on 4 vCPUs (AMD EPYC).", "Our DFT code, r²SCAN DFPT Γ-point phonons, permittivity and Born charges with their ground state (4 atoms, 196 k-points, further k-points of its own for the field's response): 57 s on 4 vCPUs (Intel Xeon 6975P-C).", "pydefect, finite-size charge corrections, 23 runs: 2 to 3 s each on 4 vCPUs (AMD EPYC), summing to 58 s.", "Its runs, timed or not, include those on the perfect crystal, and the semilocal search for the defect's structures."]}}